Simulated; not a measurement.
{"formula": "CdCr2Se4", "space_group": "Fd-3m", "property": "electric field gradients and quadrupole couplings", "method": {"name": "r²SCAN", "program": "dft", "known_error": "In our tests on 74 crystals, none a known magnet or with a U, 83 quadrupole couplings lay typically 10% from the measured ones, but small ones can be far off, and in four salts with nearly degenerate d orbitals Fe's Mössbauer splittings were mostly 1.6 to 3 times too large."}, "notes": ["The gradients are for atoms at rest. Vzz is the tensor's principal value of largest size. A coupling is the size of eQVzz/h, for the isotope's tabulated quadrupole moment Q (Stone, IAEA, INDC(NDS)-0833, 2021).", "The gradients are those of the magnetic state, whose order, uneven filling of the orbitals or slight distortion can give a site a gradient or an asymmetry that the structure's symmetry forbids. Where it makes a site's atoms differ, the largest is given. An NQR line leaves out the hyperfine field of that order, which would split it.", "The remaining notes are on the crystal's structure and ground state.", "r²SCAN can choose the wrong magnetic order, or give one to a crystal that really has none."], "caution": "The crystal's structure or ground state is in some doubt; see the notes after the results.", "values": {"sites": {"Cd": {"Vzz_1e21_V_per_m2": 0.0}, "Cr": {"Vzz_1e21_V_per_m2": -1.11, "asymmetry": 0.0, "Vzz_axis": "along ⟨111⟩", "isotope": "53Cr", "quadrupole_coupling_size_MHz": 4.02, "highest_NQR_line_MHz": 2.01}, "Se": {"Vzz_1e21_V_per_m2": 5.6, "asymmetry": 0.0}}}, "structure": {"origin_choice": 2, "cell": {"a": 10.81}, "sites": [["Cd", "8a", 0.125, 0.125, 0.125], ["Cr", "16d", 0.5, 0.5, 0.5], ["Se", "32e", 0.2646, 0.2646, 0.2646]], "relaxed_in": "r²SCAN", "starting_structure": "a measured one from the Crystallography Open Database"}, "ground_state": {"method": "r²SCAN", "program": "dft", "energy_above_hull_meV_per_atom": 0, "magnetic_order": "ferromagnetic"}, "notes_on_the_results": {"notes": ["Among the atoms of Cr, Vzz lies along 4 different directions.", "By Löwdin's projections, Cr's d orbitals hold 4.69 electrons, and dxy + dx²−y² − (dxz + dyz)/2 − dz² is −0.01, with z along the axis of Vzz. These counts move charge from anions to cations, so they compare only between sites with like neighbours, and to about 0.03 electron. A positive imbalance makes Vzz more positive, but uneven p orbitals, which aren't counted, often outweigh it.", "The remaining notes are on the crystal's structure and ground state.", "Without a U, the gap in r²SCAN of a compound with moments on an open d shell can be several times too narrow."]}, "run_times": {"this_property": ["r²SCAN single point with electric field gradients (14 atoms, 128 k-points, spin-polarised): 36 s on 4 vCPUs (AMD EPYC).", "r²SCAN single point (14 atoms, 128 k-points, spin-polarised): 45 s on 4 vCPUs (AMD EPYC).", "Together these used 5.4 vCPU-minutes."]}}